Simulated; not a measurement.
{"material": "amorphous La₂Si₂O₇", "defect": "interstitial Na", "method": "These results are calculated by density functional theory, in the hybrid HSE06 unless a key names another functional. The film is modelled by 6 periodic cells, with no surface, which were chosen from 8 for a low energy, a wide gap and few dangling bonds. First the learned potential PET-MAD-S 1.6 quenched them from the melt at about 70 K/ps, with springs to keep hot anions from pairing. r²SCAN then aged each by keeping whichever of over 100 local disturbances lowered it, and r²SCAN+rVV10 relaxed it to zero stress. Plain r²SCAN then relaxed its atoms once more. Each site is a random hollow of a cell. The film only relaxes about the defect, and isn't melted or annealed with it, so an impurity that was there during growth may be bonded otherwise. The search can move the defect by a bond or more, and to another place at each charge. Our plane-wave PAW DFT code relaxed each charge at fixed volume and spin, first in r²SCAN (500 eV) from distorted starts and from the neighbouring charges' structures, and then in HSE06 (450 eV) from the best of those, at Γ. Spin–orbit coupling and zero-point motion are left out. Charged cells have Kumagai and Oba's correction, and vertical levels that of Gake et al., both in our own code, with the film's dielectric constants from perturbation theory in r²SCAN, at Γ in one to three of its cells.", "known_error": "In our tests, mostly on vacancies, H and main-group guests in oxides and nitrides, a site's thermodynamic level in HSE06 moved by 0.05 eV in VASP at the same structures (root mean square), by 0.2 in a cell four times as large, and by 0.2 with 60% more starts, which moved a mean of six sites by 0.1. Most hardly moved, and a few by 1 eV or more. Those starts moved HSE06's vertical levels by 0.4 eV, and formation energies in both HSE06 and r²SCAN by 0.2, apart from two sites in Si₃N₄. Where we compared them, HSE06's gaps of such cells lay from about 1.5 eV under measured ones (SiO₂ and AlN) to about 1 over (Nb₂O₅), so whether a level near an edge is in a real film's gap isn't settled.", "check_against_measurements": "In HSE06, eleven vertical levels in amorphous oxides were 0.9 eV from measured absorption, photoemission and detrapping energies (root mean square), which misses our bar of 0.6, though an absorption also has the attraction that these leave out. The error in a change was 1.2 eV, against 2.1 for predicting none. HSE06's thermodynamic levels in two silicate glasses failed against redox potentials in melts: under 80% of pairs were in order, and changes were worse than predicting none. A melt compensates each charge and these cells don't, and the errors follow the defect's charge, by about 1 eV for each unit.", "definitions": "A level is the Fermi level at which two relaxed charges are equal in energy, whatever barrier lies between them. A vertical level keeps the atoms of its first charge, and has no attraction between electron and hole. Each method's edges are its own highest filled and lowest empty levels of the same cell with nothing added. They can be tail states, and they and the film's own traps can lie on the miscoordinated atoms that a fast quench leaves. U is the level at which a charge gains an electron less that at which it loses one. It is given only at sites where every carrier is on or beside the defect, and the spin on the Na changes in both steps with no bond between anions made or broken, so its mean needn't be the difference of the mean levels. A carrier counts as spread if under about half of it lies in a sphere of 15 atoms' volume. So small a cell can't hold a shallow, hydrogen-like state. A state with no unpaired electron is spin-restricted. Each method has its own state of each charge, which is the lowest that it found, except that one with a spread carrier has to be 0.7 eV lower to count, and one with a carrier trapped elsewhere 0.5 eV. Charges that weren't tried can be lower, as the film itself can trap further carriers. A bond is any contact within 0.45 Å of the covalent radii's sum that no third atom bridges at over 80°. Formation energies have the Fermi level at the method's own valence edge, and exchange atoms with bcc Na. They leave out what the glass itself gained, where undoing the defect shows a gain. If the Na held all the change, its formal valence would be the charge. An atom's spin or share is that in its Voronoi cell.", "charges_tried": ["+1", "0"], "site": "6 of 6", "place_angstrom": [8.83, 7.0, 11.29], "the_host_cells_atoms_by_number_of_bonds_in_r2scan": {"La": {"6": 3, "7": 9, "8": 8}, "O": {"2": 5, "3": 45, "4": 20}, "Si": {"4": 20}}, "structure_before_relaxing_made_from_the_r2scan_host": {"lattice_angstrom": [[11.977, -0.311, 0.285], [-0.309, 11.547, -0.32], [0.277, -0.315, 11.584]], "positions_angstrom": {"La1": [6.48, 7.74, 9.42], "La2": [6.66, 2.02, 5.07], "La3": [6.73, 9.96, 1.28], "La4": [5.47, 8.17, 4.59], "La5": [9.79, 0.38, -0.18], "La6": [0.75, 9.2, 0.28], "La7": [9.28, 1.43, 8.03], "La8": [9.36, 7.27, 3.29], "La9": [0.95, -0.21, 9.03], "La10": [10.35, 4.17, 1.32], "La11": [0.18, 10.12, 3.99], "La12": [3.38, 5.8, 7.99], "La13": [4.55, 1.27, 8.06], "La14": [1.19, 6.81, 2.99], "La15": [9.71, 8.81, 7.21], "La16": [10.14, 1.26, 3.69], "La17": [2.3, 3.26, 2.92], "La18": [10.43, 4.46, 5.61], "La19": [10.85, 5.68, 9.47], "La20": [4.13, 1.22, 0.53], "O21": [10.9, 0.72, 9.35], "O22": [4.3, 6.11, 5.93], "O23": [7.11, 6.42, 4.7], "O24": [6.88, 0.84, 7.22], "O25": [5.88, 3.31, 6.88], "O26": [1.76, 9.28, 9.64], "O27": [8.2, 0.31, 10.0], "O28": [4.76, 9.42, 2.6], "O29": [12.27, -0.19, 2.82], "O30": [6.24, 9.87, 10.7], "O31": [9.47, 3.77, 10.65], "O32": [1.03, 2.46, 6.84], "O33": [11.06, 7.54, 11.03], "O34": [10.6, 5.21, 3.43], "O35": [10.61, 9.65, 9.42], "O36": [6.36, 10.16, 8.28], "O37": [7.37, 7.7, 7.06], "O38": [9.0, 10.79, 2.36], "O39": [4.6, 4.47, 3.8], "O40": [3.07, 10.6, 7.9], "O41": [2.05, 1.42, 4.75], "O42": [12.03, 2.73, 4.66], "O43": [4.12, 8.09, 8.87], "O44": [1.0, 4.77, 1.53], "O45": [1.9, 1.77, 1.2], "O46": [6.54, 0.85, 1.4], "O47": [1.96, 8.95, 2.43], "O48": [4.11, 1.54, 3.18], "O49": [1.06, 5.03, 7.97], "O50": [8.48, 10.72, 6.93], "O51": [2.17, 5.01, 4.57], "O52": [11.52, 7.1, 7.72], "O53": [6.55, 3.22, 2.64], "O54": [7.26, 5.24, 10.86], "O55": [7.47, 9.0, 3.43], "O56": [11.27, 1.8, 1.48], "O57": [9.02, 2.71, 5.3], "O58": [3.42, 3.42, 8.47], "O59": [4.2, 3.59, 1.38], "O60": [4.5, 0.99, 5.71], "O61": [8.79, 9.69, -0.13], "O62": [8.8, 2.25, 1.72], "O63": [9.44, 6.7, 5.76], "O64": [9.03, 7.57, 9.39], "O65": [5.59, 0.6, 10.04], "O66": [7.43, 3.43, 8.99], "O67": [1.95, 6.67, 11.94], "O68": [12.51, -0.58, 11.76], "O69": [2.17, 8.09, 7.31], "O70": [0.2, 9.83, 6.65], "O71": [2.98, 1.52, 10.12], "O72": [0.68, 7.87, 5.06], "O73": [5.75, 5.52, 8.5], "O74": [10.85, 3.44, 7.93], "O75": [9.69, 9.52, 4.64], "O76": [3.6, 6.93, 3.56], "O77": [2.86, 10.77, 3.8], "O78": [0.92, 2.81, 9.33], "O79": [5.92, 5.64, 1.75], "O80": [5.99, 10.03, 5.71], "O81": [2.6, 4.29, 10.76], "O82": [3.07, 10.71, 0.98], "O83": [12.04, 4.78, 11.23], "O84": [7.89, 5.05, 6.98], "O85": [8.52, 6.01, 1.39], "O86": [11.41, 8.09, 2.69], "O87": [8.15, 0.09, 4.7], "O88": [11.52, 0.4, 5.7], "O89": [6.63, 7.78, 0.38], "O90": [7.19, 2.75, 11.6], "Si91": [0.62, 1.9, 5.38], "Si92": [2.9, 9.1, 8.48], "Si93": [7.22, 2.29, 1.43], "Si94": [6.64, 4.35, 7.83], "Si95": [7.87, 3.77, 10.53], "Si96": [0.68, 8.25, 6.63], "Si97": [6.78, -0.47, 9.98], "Si98": [7.84, 6.48, 6.12], "Si99": [3.25, 9.93, 2.38], "Si100": [8.46, 10.24, 3.81], "Si101": [5.3, 4.27, 2.32], "Si102": [7.05, 6.28, 0.76], "Si103": [0.5, 1.01, 1.19], "Si104": [1.53, 5.15, 11.66], "Si105": [9.93, 8.52, 10.4], "Si106": [0.46, 3.54, 7.94], "Si107": [3.66, 5.65, 4.53], "Si108": [6.85, 10.77, 6.81], "Si109": [3.55, 0.76, 4.46], "Si110": [2.51, 3.01, 9.75], "Na111": [8.83, 7.0, 11.29]}}, "gap_in_hse06_ev": 5.77, "gap_in_r2scan_ev": 4.46, "levels": [{"charges": "+1/0", "above_valence_edge_in_hse06_ev": 4.81, "below_conduction_edge_in_hse06_ev": 0.96, "above_valence_edge_in_r2scan_ev": 3.9, "notes_on_hse06": ["Here a carrier lies mainly on the film's atoms beyond the defect's first neighbours at charge 0, in a trap that the film has anyway or that the defect made."]}], "states_in_hse06": [{"charge": "+1", "unpaired_electrons": 0, "lowest_of_the_charges_tried_at_fermi_levels": "below 4.81 eV", "formation_energy_in_r2scan_ev": -3.36, "correction_included_in_hse06_ev": 0.22, "bonds_of_the_added_Na": "O at 2.14, O at 2.22, O at 2.22, O at 2.41, O at 2.52, O at 2.72 Å", "unpaired_electrons_tried_in_either_method": [0], "starts": {"HSE06": 1, "r²SCAN": 7}, "largest_force_ev_per_angstrom": 0.023, "relaxed_positions_of_atoms_that_moved_over_0.15_angstrom": {"La5": [9.79, 0.53, -0.36], "La6": [1.15, 9.13, 0.08], "La8": [9.29, 7.17, 3.44], "O26": [1.86, 9.33, 9.51], "O29": [12.1, -0.28, 2.77], "O33": [11.2, 7.75, 11.08], "O37": [7.47, 7.65, 7.19], "O40": [3.14, 10.62, 7.76], "O61": [8.88, 9.81, -0.16], "Si92": [2.99, 9.12, 8.34], "Na111": [10.68, 9.26, 13.02]}}, {"charge": "0", "unpaired_electrons": 1, "carriers": "some trapped elsewhere in the film", "lowest_of_the_charges_tried_at_fermi_levels": "above 4.81 eV", "formation_energy_in_r2scan_ev": 0.53, "bonds_of_the_added_Na": "O at 2.13, O at 2.21, O at 2.22, O at 2.40, O at 2.58, O at 2.60 Å", "atoms_with_most_spin": [{"atom": "La16", "spin": 0.29, "from_the_added_atom_angstrom": 3.8, "bonds": "O at 2.46, O at 2.52, O at 2.58, O at 2.59, O at 2.63, O at 2.63, O at 2.63, O at 2.66 Å"}, {"atom": "La10", "spin": 0.18, "from_the_added_atom_angstrom": 5.5, "bonds": "O at 2.40, O at 2.46, O at 2.54, O at 2.54, O at 2.58, O at 2.61, O at 2.70 Å"}, {"atom": "La18", "spin": 0.16, "from_the_added_atom_angstrom": 6.7, "bonds": "O at 2.30, O at 2.33, O at 2.48, O at 2.50, O at 2.59, O at 2.99 Å"}], "unpaired_electrons_tried_in_either_method": [1], "starts": {"HSE06": 2, "r²SCAN": 14}, "largest_force_ev_per_angstrom": 0.009, "relaxed_positions_of_atoms_that_moved_over_0.15_angstrom": {"La5": [9.78, 0.58, -0.33], "La6": [1.12, 9.11, 0.13], "La18": [10.37, 4.35, 5.49], "O29": [12.1, -0.22, 2.82], "O33": [11.18, 7.73, 11.07], "O34": [10.75, 5.42, 3.46], "O57": [8.97, 2.53, 5.6], "O61": [8.88, 9.81, -0.18], "Na111": [10.69, 9.37, 13.01]}}]}